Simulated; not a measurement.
{"molecule": "pyrrolidine", "what": "The cross section and rate for the ionisation of pyrrolidine by electrons, with its polarisability, in the gas", "formula": "C4H9N", "smiles": "C1CCNC1", "about": "Each species is calculated as one molecule in vacuum, in its lowest form found. Molecules are chosen to fill series, and some have never been made.", "series": ["The ions of alkylamines, in the gas"], "method": {"structure": "The lowest form found of the neutral, a singlet, from starts that the learned potential OrbMol-v2 proposed. It was relaxed in ωB97X-D3(BJ), in PySCF.", "cross_section": "The binary-encounter-Bethe (BEB) model of Kim and Rudd (Phys. Rev. A 50, 3954), a formula with no fitted constant, on the binding and kinetic energies of Hartree–Fock orbitals from PySCF 2.15.1. Those are in def2-TZVP. The level with the largest share (99%) of the orbital that ωB97X-D3(BJ)'s ion lacks is moved to ωB97M-V's vertical ionisation energy, as is any that lies above that, and the others keep Hartree–Fock's energies, which are often too deep. The rates depend strongly on those levels, so they're rougher than the peak. It's the total over all the ions that a collision gives, but leaves out excitation followed by autoionisation. Orbitals of like energies are listed together.", "on_G₀W₀'s_levels": "The same sum, on ωB97X-D3(BJ)'s orbitals in that basis, with their binding energies from PySCF's G₀W₀ (density-fitted, by analytic continuation), and with no level moved. Each estimates a band of the photoelectron spectrum, without spin–orbit coupling, though beyond about 20 eV a real band often breaks up into satellites. Levels that DFT puts deeper than 40 eV only keep DFT's energies, and are marked so. A level's make-up is Löwdin's, in the free atoms' orbitals.", "dipole_and_polarisability": "ωB97M-V without its VV10 term, in PySCF, with all electrons in x2c-TZVPPall and diffuse functions. The polarisability is the electronic part alone, from the dipole in small static fields."}, "checks_against_measurements": ["On 13 measured peak cross sections of main-group molecules (etchants, CO2 and halides of Si, Ga, Ge and Sn), BEB on Hartree–Fock's levels is off by a mean of 1.54 Å² (20.6%), and it misses the limits that were set beforehand (20% in values, 50% in their differences, and 85% of those with the right sign). Its mean signed error is -9.8%, and its largest is 3.71 Å². Its differences between related molecules are 38% off, and 10 of the 11 that are clearly not zero have the right sign. On those 13, BEB on G₀W₀'s levels is off by 22.7%, and misses the limits too. On 7 more (alcohols, oxides of nitrogen and C2H2), which are too few to judge, the two are off by 12.5% and 20.6%, or 16.1% and 19.5% with a rough value for SiMe4.", "The rates, and the cross sections away from the peak, aren't checked.", "On 240 measured photoelectron bands up to 20 eV, of 50 small closed-shell molecules with no metal (matched in order), G₀W₀ is off by a mean of 0.24 eV (1.6%) and at most 1.0 eV, which passes the limit of 3% that was set beforehand. On 58 measured first bands of closed shells, many with heavy atoms, G₀W₀ is off by a mean of 0.15 eV (1.3%) and at most 0.5 eV, which passes the limit of 3% that was set beforehand. Radicals' aren't checked.", "On 16 measured polarisabilities (of hydrides, halides, three metallocenes and OsO4), ωB97M-V is off by a mean of 0.31 Å³ (3.6%), which passes the limit of 6% that was set beforehand, as do its trends. Its mean signed error is -2.2%, and its largest is 0.93 Å³. Its differences between related molecules are 11% off, and 23 of the 23 that are clearly not zero have the right sign."], "vertical_ionisation_energy_eV": {"ωB97M-V": 8.93, "PBE0-D3(BJ)": 8.77, "r²SCAN-D4": 8.69, "B2GP-PLYP-D3(BJ)": 8.91, "CCSD(T)": 9.0}, "Hartree–Fock_orbitals_[binding_eV,kinetic_eV,electrons]": [[10.2, 45.4, 2, "moved to the ionisation energy"], [12.4, 30.6, 2], [13.0, 34.0, 4], [13.4, 34.2, 2], [13.9, 38.3, 2], [15.9, 29.6, 4], [17.3, 27.2, 2], [18.4, 27.9, 2], [21.3, 35.7, 2], [22.1, 36.3, 2], [26.3, 37.4, 2], [27.7, 39.7, 2], [33.1, 43.7, 2], [305.6, 436.0, 8], [422.8, 601.9, 2]], "BEB_cross_section_Å²": {"10 eV": 0.147, "12 eV": 0.43, "15 eV": 1.45, "20 eV": 3.96, "30 eV": 8.0, "50 eV": 11.5, "70 eV": 12.4, "100 eV": 12.1, "200 eV": 9.72, "500 eV": 5.72, "1000 eV": 3.47}, "its_peak": {"eV": 77, "Å²": 12.4}, "BEB_rate_coefficient_for_Maxwellian_electrons_m³_per_s": {"kT = 2 eV": {"value": 2.7e-16, "with_the_methods'_highest_and_lowest_ionisation_energies": [2.7e-16, 3.1e-16]}, "kT = 3 eV": {"value": 2.2e-15, "with_the_methods'_highest_and_lowest_ionisation_energies": [2.1e-15, 2.3e-15]}, "kT = 5 eV": {"value": 1.5e-14, "with_the_methods'_highest_and_lowest_ionisation_energies": [1.4e-14, 1.5e-14]}, "kT = 10 eV": {"value": 8e-14, "with_the_methods'_highest_and_lowest_ionisation_energies": [7.9e-14, 8.1e-14]}}, "on_G₀W₀'s_levels": {"G₀W₀_levels_[binding_eV,kinetic_eV,electrons,make-up]": [[9.1, 46.7, 2, "71% N 2p"], [11.8, 31.0, 2, "52% C 2p, 47% H 1s"], [12.3, 34.8, 4, "72% C 2p, 23% H 1s"], [12.7, 35.2, 2, "53% C 2p, 30% H 1s"], [13.1, 38.7, 2, "48% C 2p, 29% N 2p"], [14.9, 30.5, 4, "56% C 2p, 25% H 1s"], [16.0, 27.5, 2, "61% C 2p, 23% H 1s"], [17.1, 28.4, 2, "50% C 2p, 25% H 1s"], [19.2, 36.8, 2, "31% C 2s, 30% H 1s"], [20.0, 36.9, 2, "29% H 1s, 25% C 2s"], [23.2, 38.4, 2, "53% C 2s, 23% H 1s"], [24.1, 40.9, 2, "46% C 2s, 20% H 1s"], [28.5, 44.1, 2, "36% N 2s, 30% C 2s"], [279.6, 435.5, 8, "99% C 1s", "DFT's"], [391.6, 601.4, 2, "100% N 1s", "DFT's"]], "BEB_cross_section_Å²": {"10 eV": 0.11, "12 eV": 0.39, "15 eV": 1.74, "20 eV": 4.67, "30 eV": 9.16, "50 eV": 12.9, "70 eV": 13.7, "100 eV": 13.3, "200 eV": 10.6, "500 eV": 6.18, "1000 eV": 3.74}, "its_peak": {"eV": 74, "Å²": 13.7}, "BEB_rate_coefficient_for_Maxwellian_electrons_m³_per_s": {"kT = 2 eV": 3e-16, "kT = 3 eV": 2.5e-15, "kT = 5 eV": 1.7e-14, "kT = 10 eV": 9.1e-14}, "agreement": "Its first level, at 9.13 eV, is 2% above ωB97M-V's vertical ionisation energy. Its peak is 10% above that on Hartree–Fock's levels, and its rate at kT = 3 eV is 14% above theirs."}, "in_ωB97M-V": {"dipole_moment_D": 1.33, "mean_polarisability_Å³": 8.48}, "atoms_in_ωB97X-D3(BJ)_Å": "C 0.000 0.000 0.000; C -1.411 -0.629 0.113; C -1.138 -2.120 0.423; N 0.209 -2.193 0.998; C 0.964 -1.183 0.248; H 0.142 0.781 0.764; H 0.174 0.474 -0.978; H -2.004 -0.503 -0.806; H -1.983 -0.162 0.931; H -1.877 -2.572 1.102; H -1.143 -2.709 -0.510; H 0.167 -1.916 1.973; H 1.272 -1.631 -0.712; H 1.880 -0.901 0.787", "run_times": ["ωB97X-D3(BJ) relaxations of a neutral species, with its vibrations, and its single points in four functionals and with spin–orbit coupling, and its ions at that structure, its Hartree–Fock orbitals and its dipole in small fields, in PySCF (14 atoms): 320 s on 4 vCPUs (AMD EPYC).", "ωB97X-D3(BJ) single points of a neutral and its cation, with the neutral's Hartree–Fock orbitals and G0W0 levels, in PySCF (14 atoms): 38 s on 4 vCPUs (AMD EPYC)."]}